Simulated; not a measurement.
{"step": "H2* + I* → HI* + H*", "covered_by": "I*, 7 in the cell, or 6.3 a nm²", "face": "Mo(321)", "about": "Part of a network of reactions for the thermal atomic layer deposition of Mo on itself. The slab was cut from the crystal at rev-vdW-DF2's lattice (a = 3.149 Å), and is 8.2 Å thick, with its lowest 45% of atoms held. It has narrow (110) terraces, between close-packed steps. In rev-vdW-DF2's tests of this slab with Cl, CO and an adatom, a finer k-mesh than the energies' moved an energy of adsorption by up to 0.02 eV (0.9%), a wider cell (where the site was the same) by 0.010 eV (0.5%), and more held layers by 0.007 eV (0.4%), where the percentages are of those energies' mean size.", "method": "Plane-wave PAW DFT in our DFT code. rev-vdW-DF2 made the structures and vibrations, from starts that learned potentials proposed, and r²SCAN+rVV10, optB88-vdW and RPBE are single points on those structures. optB88-vdW is close kin to rev-vdW-DF2, so their agreement shows little. RPBE has no dispersion, so it binds large fragments too weakly, to the slab and to each other. A star marks what is adsorbed. Energies are electronic, with no zero-point energy unless they say so. PET-MAD ran with D3 dispersion. The slab is Mo66, with its lowest 30 atoms held, in a cell of 1.11 nm² by 25 Å, with a dipole correction. Its k-mesh is 2×2 shifted for structures and 3×3 for energies, which are extrapolated from a Gaussian smearing of 0.2 eV. Each energy had a search for lower electronic states. rev-vdW-DF2's also tested for a magnet, and the other methods have spin only where it found one. In a bond or a structure the slab's atoms are marked (s) and the layer's (l), and z is from the slab's highest atom under the layer alone. Atoms count as bonded within 1.22 times the sum of their covalent radii plus 0.1 Å, and hollows of different stacking aren't told apart. Wavenumbers are with the slab held still, so by the reduced mass the stretch of a bond to one of its atoms is too low, by up to about half where that atom is much the lighter. The layer is held still too, so the stretch of a heavy atom's bond to one of its light atoms can be several times too low. The layer's copies are spectators, and whatever the equation names is added to them. Every structure has that same count, which stay whole on the slab but are arranged anew, and its energy is taken against the layer alone, as its own search arranged it, which needn't be the lowest way. What is added can squeeze the spectators into the rest of a small cell, which can cost more than on a wide face at this coverage. Only a metal atom that is added, bare or in a complex, may bond to spectators, and not if one of its ligands is their like. Any other bond to one counts as another species, and so as another step. Whether such a layer would form, or last at a process's temperature, isn't tested here. Each reactant and product is at its lowest found, in a cell of its own with the whole layer. But H2* was sought by landing the free molecule, so a lower form may lie behind a barrier. A path may pass through such a form, and the values still count from the given one.", "the_layer_alone_in_rev-vdW-DF2": {"copies_by_their_bonds": {"I to 3 Mo": 3, "I to 2 Mo": 3, "I to 5 Mo": 1}}, "search": "The learned potential PET-MAD began 36 scans and 80 guesses with the bonds half made, tried tops in 80 further arrangements of the spectators, and refined the lowest. DFT tried 1 of its lowest paths, and a lower one may exist. Moves between sites, of the spectators too, are taken to be faster than the step.", "known_errors": ["Against 15 barriers of small molecules on Ru, Rh, Ir and NiAl, derived from measurements (three are those of functionals that match molecular beams, one of them RPBE), the mean absolute error was 0.41 eV (46% of the mean size) in rev-vdW-DF2, 0.50 (55%) in r²SCAN+rVV10, 0.35 (39%) in optB88-vdW and 0.16 (18%) in RPBE. On average rev-vdW-DF2 put the 7 from the gas 0.56 eV (77%) too low, the 5 splittings on the surface 0.29 eV (31%) too low and the 3 recombinations 0.28 eV (22%) too high. In rev-vdW-DF2, 29 differences between them of over 0.2 eV (0.87 on average) were 58% off, and 86% had the right sign. So rev-vdW-DF2 missed our pass mark (0.2 eV and 25%, with differences under 50% off and 85% right in sign). RPBE met it. Trends between faces are barely tested. No measured case had a halogen, a precursor or a large ligand, or was on Mo or a silicide.", "That check is of clean faces. Among spectators only two values were checked, water's binding among O on Ru and CO's barrier to burning among O on Rh (with 0.44 of a layer, against the measured 0.5), and the mean absolute error was 0.18 eV (20% of the mean size) in rev-vdW-DF2, 0.33 (37%) in r²SCAN+rVV10, 0.18 (21%) in optB88-vdW and 0.27 (30%) in RPBE. These are too few for a pass.", "A lower arrangement may exist. A fragment that is no step's reactant has seldom had such a start.", "Of 161 random states and tops on covered faces, a search twice as long from another seed found one lower by over 0.1 eV for 29 (18%), by 1.12 eV at most, and only a higher one for 25. It found one for 1 of the 2 that had none.", "In 14 random cases with no spin in the narrower cells, VASP's r²SCAN+rVV10 gave the saddles' heights over their two ends within 0.008 eV of this program's on average (1.0% of their mean size), and 0.04 eV at worst."], "outcome": "On the lowest proposed path DFT couldn't converge this step's saddle, so the barrier is only an estimate, which may be too high or too low. The top is no stationary point: DFT relaxed it with its reacting coordinates held where PET-MAD's path was highest, and with springs on any other bond within the adsorbate that was about to part. ", "reaction_energy_eV": {"covered": {"rev-vdW-DF2": 0.7, "r²SCAN+rVV10": 0.64, "optB88-vdW": 0.77, "RPBE": 0.83, "range": "0.19 eV, 26% of their mean size (0.13 eV without RPBE)", "signs": "agree"}, "clean": {"rev-vdW-DF2": 1.38, "r²SCAN+rVV10": 1.52, "optB88-vdW": 1.37, "RPBE": 1.36}}, "in_rev-vdW-DF2": {"apart": {"H2*": "it lies clear of the slab", "I*": "I to 2 Mo", "H*": "H to 2 Mo", "HI*": "I to 1 Mo"}, "at_the_top": {"bonds_to_the_slab_Å": {"H1–Mo(s)": [2.01], "H2–Mo(s)": [1.87]}, "own_bonds_Å": {"H1–H2": 0.93, "H1–I3": 2.11}, "bader_charge_e": -0.59, "bader_charges_e": {"H1": 0.03, "H2": -0.22, "I3": -0.4}, "work_function_eV": {"the_layer_alone": 4.52, "with_it": 4.93}, "wavenumbers_cm-1": "16i 35 55 237 502 637 822 1367 1955", "to_the_nearest_spectators_Å": ["I3–I(l) 3.60", "H2–I(l) 3.67", "I3–I(l) 3.70"], "structure_Å": "H1 0.00 0.00 1.90; H2 -0.22 -0.62 1.25; I3 0.49 1.23 3.55; Mo(s) -0.33 0.87 0.12; I(l) 3.08 1.26 1.05; I(l) -0.98 -4.20 1.13; I(l) -2.86 1.26 1.98"}}, "notes": ["H2* is bound differently on the clean face (H to 1 Mo (×2)), so the two faces' values are of unlike states."], "doubts": ["Some of these results are doubtful; see the notes after them."], "notes_on_the_results": {"doubts": ["In rev-vdW-DF2 1 of 5 starts of H2* didn't stay as they were. The lowest of those became 2 H*, 0.71 eV below the given state, which may be short-lived.", "On PET-MAD 8 of 40 starts of H2* on the clean face broke up, so it may split as it lands. Its state is only the lowest that stayed whole.", "In rev-vdW-DF2 1 of 6 starts of HI* didn't stay as they were. The lowest of those became H* + I*, 0.00 eV below the given state, which may be short-lived."]}, "run_times": ["a search for a fragment's layers with the learned potential PET-MAD (78 atoms): 1,413 s on 16 vCPUs (AMD EPYC).", "anneals by molecular dynamics, and relaxations with a learned potential, and not DFT (73 atoms): 92 s on one shared H100.", "relaxations with a learned potential, and not DFT (73 atoms): 1 s on one shared H100.", "rev-vdW-DF2 relaxation of a slab in our DFT code, 5 runs (73 atoms): 122 to 233 s each on 16 vCPUs (AMD EPYC).", "rev-vdW-DF2 single point on a slab in our DFT code, with a search for lower electronic states, 3 runs (73 to 76 atoms): 36 to 488 s each on 16 vCPUs (AMD EPYC, Intel Xeon).", "a search for a fragment's poses with the learned potential PET-MAD (68 atoms): 191 s on 16 vCPUs (AMD EPYC).", "a search for a step's saddles with the learned potential PET-MAD, 2 runs (69 to 76 atoms): 525 to 2,169 s each on 16 vCPUs (AMD EPYC, Intel Xeon).", "a search for a fragment's poses among spectators with the learned potential PET-MAD (75 atoms): 242 s on 16 vCPUs (AMD EPYC).", "rev-vdW-DF2 search for a saddle and its ends in our DFT code, with the learned potential PET-MAD choosing the steps (76 atoms): 1,013 s on 16 vCPUs (AMD EPYC).", "r²SCAN+rVV10 single point on a slab in our DFT code, with a search for lower electronic states, 2 runs (73 to 76 atoms): 234 to 332 s each on 16 vCPUs (AMD EPYC, Intel Xeon).", "optB88-vdW single point on a slab in our DFT code, with a search for lower electronic states, 2 runs (73 to 76 atoms): 82 to 87 s each on 16 vCPUs (AMD EPYC, Intel Xeon).", "RPBE single point on a slab in our DFT code, with a search for lower electronic states, 2 runs (73 to 76 atoms): 43 to 60 s each on 16 vCPUs (AMD EPYC).", "rev-vdW-DF2 force constants of an adsorbate by finite differences in our DFT code (76 atoms): 366 s on 16 vCPUs (Intel Xeon)."]}